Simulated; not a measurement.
{"formula": "Ca2Cu5Ga4", "space_group": "Fmmm", "property": "electric field gradients and quadrupole couplings", "method": {"name": "r²SCAN", "program": "dft", "known_error": "In our tests on 74 crystals, 83 quadrupole couplings of various elements lay typically 10% from the measured ones, and within 25% four times in five, though small ones can be far off."}, "notes": ["The gradients are for atoms at rest. Vzz is the tensor's principal value of largest size. A coupling is the size of eQVzz/h, for the isotope's tabulated quadrupole moment Q (Stone, IAEA, INDC(NDS)-0833, 2021). A site's number counts its element's sites in the structure's order."], "caution": "Some of these results are doubtful; see the notes after them.", "values": {"sites": {"Ca": {"Vzz_1e21_V_per_m2": 1.69, "asymmetry": 0.23, "isotope": "43Ca", "quadrupole_coupling_size_MHz": 1.67, "highest_NQR_line_MHz": 0.355}, "Cu1": {"Vzz_1e21_V_per_m2": 1.62, "asymmetry": 0.35, "Vzz_axis": "along a", "isotope": "63Cu", "quadrupole_coupling_size_MHz": 8.64, "highest_NQR_line_MHz": 4.4}, "Cu2": {"Vzz_1e21_V_per_m2": -2.32, "asymmetry": 0.66, "Vzz_axis": "at 51° to its shortest bond (to Ga)", "isotope": "63Cu", "quadrupole_coupling_size_MHz": 12.3, "highest_NQR_line_MHz": 6.6}, "Cu3": {"Vzz_1e21_V_per_m2": 2.99, "asymmetry": 0.44, "Vzz_axis": "along b", "isotope": "63Cu", "quadrupole_coupling_size_MHz": 15.9, "highest_NQR_line_MHz": 8.21}, "Ga": {"Vzz_1e21_V_per_m2": -8.54, "asymmetry": 0.36, "isotope": "69Ga", "quadrupole_coupling_size_MHz": 35.3, "highest_NQR_line_MHz": 18.0}}}, "structure": {"cell": {"a": 5.338, "b": 9.272, "c": 15.175}, "sites": [["Ca", "8i", 0, 0, 0.3573], ["Cu", "4a", 0, 0, 0], ["Cu", "8e", 0.25, 0.25, 0], ["Cu", "8f", 0.25, 0.25, 0.25], ["Ga", "16m", 0, 0.1579, 0.1278]], "relaxed_in": "r²SCAN", "starting_structure": "a calculated one from the Alexandria database"}, "ground_state": {"method": "r²SCAN", "program": "dft", "energy_above_hull_meV_per_atom": 45, "magnetic_order": "none"}, "notes_on_the_results": {"notes": ["By Löwdin's projections, Cu1's d orbitals hold 9.72 electrons, and dxy + dx²−y² − (dxz + dyz)/2 − dz² is −0.09, with z along the axis of Vzz; Cu2's d orbitals hold 9.73 electrons, and dxy + dx²−y² − (dxz + dyz)/2 − dz² is +0.03, with z along the axis of Vzz; Cu3's d orbitals hold 9.72 electrons, and dxy + dx²−y² − (dxz + dyz)/2 − dz² is −0.04, with z along the axis of Vzz. These counts move charge from anions to cations, so they compare only between sites with like neighbours, and to about 0.03 electron. A positive imbalance makes Vzz more positive, but uneven p orbitals, which aren't counted, often outweigh it.", "At Ca and Ga, a coarser mesh of k-points may change the gradient by up to a quarter, or by 0.04 × 10²¹ V/m² where it is small."]}, "run_times": {"this_property": ["r²SCAN single point with electric field gradients (11 atoms, 1,029 k-points): 21 s on 16 vCPUs (AMD EPYC).", "r²SCAN single point with electric field gradients (11 atoms, 480 k-points): 37 s on 4 vCPUs (AMD EPYC).", "r²SCAN single point (11 atoms, 480 k-points): 95 s on 4 vCPUs (Intel Xeon).", "Together these used 14 vCPU-minutes."]}}